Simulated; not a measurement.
{"material": "amorphous SiO₂/largely crystalline HfO₂ with an oxide layer of 50% Nb and 50% Sc", "family": "dipole layers between amorphous silica and largely crystalline hafnia", "design": {"dopant": "Sc", "codopant": "Nb", "share": 50}, "added_cations_1e14_per_cm2": {"Nb": 3.63, "Sc": 3.63}, "method": "Learned potentials made this structure. NEP89 quenched the two films, and PET-MAD relaxed them, and then, with every mass set to 25 u, melted the middle of the stack at 5000 K, held it at 3200 K for 4.5 ps, cooled it to 1400 K in 9 ps and then to 100 K, and relaxed it. r²SCAN at 500 eV (PAW, Γ point, dipole correction) then relaxed it for up to 12 steps, towards 0.12 eV/Å. Atoms tagged 0 stayed where the potentials put them, and those tagged 2 moved as one body. The undoped stacks' and crystalline oxides' values were calculated beforehand in the DFT code, with the same PAW files. A threshold shift is the vacuum step of a blank, which is the same stack with a layer of HfO₂, less this stack's.", "check_against_measurements": "This method missed its check: for six elements, differences between mean shifts were 0.32 V off, where 0.25 was allowed and predicting no change gives 0.44. That supports a large change's direction, and not its size. The other quantities are unchecked. No measured shift was compared for Nb. Measured with Sc alone, in other stacks: −0.05 V for a whole film of its oxide, with fixed charge taken out (Adachi et al., ECS Transactions 11(4), 157, 2007).", "limits": "There is no silicon channel, gate metal or fixed charge, and the layer was put at the interface by hand. The potentials have no explicit long-range electrostatics. PET-MAD's energies favour large dipoles more than r²SCAN's do, so it probably exaggerates differences between layers. The slab's free faces can set its gap. The melt's height is fixed by an assumed volume for each oxide, which the added thickness mostly repeats.", "note": "This is one small glass. Its step scatters from glass to glass by 0.6 to 1.2 V, depending on the layer, so only the mean of many is a prediction. A state's shares are as the DFT code divides it among the atoms, and another division would give other shares.", "zero_of_the_shifts": "The blank only adds HfO₂ to HfO₂, which should shift nothing, yet its vacuum step lies 0.26 ± 0.05 V from that of the stack with no layer, for an unknown cause. So the zero of these shifts is unsure by about that much, and those from the blank were mostly more negative than the measured ones. This layer's mean shift is negative from the blank and positive from the stack with no layer, so the calculation doesn't show which way it moves a threshold.", "threshold_shift_of_all_cells_V": {"mean": -0.1, "standard_error": 0.065, "cells": 128, "mean_from_the_stack_with_no_layer": 0.164}, "r2SCAN": {"vacuum_step_hafnia_less_silica_eV": -0.799, "slab_gap_eV": 2.998, "highest_filled_state_shares": {"O": 0.95, "Si": 0.0, "Hf": 0.05, "Nb": 0.0, "Sc": 0.0}, "lowest_empty_state_shares": {"O": 0.33, "Si": 0.0, "Hf": 0.07, "Nb": 0.58, "Sc": 0.01}, "threshold_shift_V": -0.177, "largest_force_left_eV_per_angstrom": 0.091, "dopants": {"Nb": {"effective_coordination_number": 5.2, "oxygen_bond_angstrom": 1.95, "share_of_its_oxygens_on_Si": 0.16, "share_of_its_oxygens_on_Hf": 0.68}, "Sc": {"effective_coordination_number": 4.26, "oxygen_bond_angstrom": 2.048, "share_of_its_oxygens_on_Si": 0.5, "share_of_its_oxygens_on_Hf": 0.43}}, "Si_O_Si_bridges": 43, "oxygens_on_one_Si": 10, "O_O_bonds": 0}, "structure_from_the_learned_potentials": {"cell_angstrom": [10.5, 10.5, 30.0], "elements": "O O O O O O Si O Si Si Si O O O O O Si Si Si O O O O O O Si Si Si O O O Si O O O O Si O O O O Si O O O O Si Si O O Si Si O O Si O O O O O Si Si Si Si O O O Si O O O Si O O Hf O O Hf O Hf O O O Hf O Hf O O O O Hf O Hf Hf Hf Hf O O O O O O Hf O O O Hf O Hf O O O O Hf O O Hf Hf O O O Hf O O Hf O Hf O O O Hf Hf O O O Hf Hf O O O O Hf O O O Nb O Sc Nb O O O O Sc O O O O O Sc O O O Nb O O Sc Nb", "tags": "101110011011010001010010011000100001011110010000100011110011111001010101211122122221221112212111211211222111121122221212211221122111221221112221111111111111111111111111", "positions_angstrom": [[7.625, 2.432, 10.232], [5.072, 6.774, 6.771], [5.074, 6.79, 10.387], [7.594, 4.331, 11.834], [0.962, 8.101, 12.28], [7.881, 7.636, 6.434], [1.552, 8.604, 6.776], [6.922, 8.498, 11.306], [4.546, 5.329, 9.904], [4.148, 9.952, 6.609], [7.789, 9.861, 11.515], [3.626, 4.688, 11.054], [2.979, 3.093, 6.678], [2.798, 2.485, 12.15], [3.766, 5.393, 8.501], [9.77, 1.144, 8.865], [4.413, 2.364, 6.91], [6.656, 7.792, 15.564], [8.202, 1.289, 9.269], [5.842, 4.342, 9.713], [1.189, 4.68, 8.26], [5.832, 3.13, 6.602], [1.422, 0.212, 12.096], [2.469, 7.542, 7.641], [9.342, 5.638, 5.712], [0.571, 6.574, 11.879], [2.896, 0.877, 12.017], [9.357, 4.074, 6.159], [6.7, 7.83, 8.625], [0.802, 9.751, 7.64], [1.036, 6.478, 10.308], [0.252, 5.694, 9.121], [4.373, 0.968, 6.061], [9.897, 6.681, 8.12], [2.63, 5.498, 6.178], [7.644, 6.256, 10.22], [3.447, 0.871, 9.063], [5.418, 2.881, 11.829], [0.46, 9.653, 10.068], [3.637, 1.99, 15.866], [9.449, 6.376, 12.034], [7.42, 2.819, 6.881], [1.883, 1.278, 8.879], [4.115, 4.288, 13.649], [0.444, 3.66, 6.071], [4.423, 2.023, 8.498], [1.805, 4.212, 6.803], [0.62, 0.262, 8.879], [7.248, 0.283, 12.694], [3.784, 10.035, 8.201], [9.432, 7.019, 6.58], [6.34, 7.835, 7.048], [3.741, 0.347, 13.308], [9.7, 4.758, 9.984], [6.558, 7.411, 10.162], [1.12, 5.381, 12.831], [8.34, 2.939, 5.473], [7.462, 1.465, 7.815], [9.943, 3.183, 12.479], [3.67, 0.529, 10.63], [0.263, 4.123, 13.482], [8.654, 5.368, 11.053], [3.961, 3.61, 12.228], [3.541, 6.37, 7.226], [8.438, 3.956, 7.557], [7.847, 10.41, 10.004], [2.795, 9.296, 5.903], [6.56, 3.456, 10.847], [5.598, 9.187, 6.484], [9.821, 9.684, 15.603], [0.24, 7.899, 6.037], [0.431, 9.517, 11.669], [7.808, 3.129, 22.508], [4.556, 4.464, 20.812], [8.859, 6.571, 20.108], [3.224, 2.088, 18.666], [7.807, 10.13, 22.509], [3.969, 1.375, 23.006], [8.878, 3.212, 17.114], [1.304, 6.624, 24.101], [7.851, 1.377, 24.466], [10.336, 6.626, 22.707], [10.335, 3.126, 22.709], [6.87, 2.965, 17.019], [2.598, 4.875, 24.477], [1.304, 3.124, 24.101], [1.139, 8.128, 17.278], [6.942, 5.965, 19.952], [2.75, 9.995, 19.369], [7.851, 4.876, 24.464], [6.558, 3.124, 24.095], [9.04, 6.987, 18.266], [9.221, 4.875, 22.993], [2.996, 3.21, 20.366], [1.333, 0.974, 18.872], [8.905, 10.214, 19.9], [0.158, 1.375, 24.522], [10.499, 4.613, 18.46], [8.94, 8.419, 20.865], [5.412, 1.374, 24.527], [6.705, 10.182, 19.611], [6.393, 7.853, 17.186], [1.304, 10.124, 24.102], [0.157, 4.876, 24.523], [2.558, 6.628, 22.52], [8.853, 1.486, 14.797], [9.61, 7.911, 16.624], [6.584, 1.062, 16.994], [4.723, 10.164, 20.187], [10.334, 10.124, 22.71], [9.038, 1.494, 20.781], [4.098, 1.437, 20.903], [5.082, 10.124, 22.714], [6.558, 6.623, 24.095], [2.598, 1.378, 24.478], [5.411, 8.373, 24.526], [1.344, 6.121, 18.186], [9.221, 1.375, 22.994], [1.003, 2.563, 20.07], [2.556, 3.129, 22.518], [7.809, 6.628, 22.508], [9.5, 3.058, 19.319], [0.464, 9.813, 19.919], [2.599, 8.377, 24.475], [3.97, 8.374, 23.004], [8.997, 4.585, 20.779], [6.627, 4.26, 20.691], [5.411, 4.874, 24.526], [7.85, 8.376, 24.463], [4.737, 9.69, 18.151], [1.91, 8.37, 20.46], [0.015, 4.205, 16.263], [0.157, 8.373, 24.523], [5.082, 3.124, 22.714], [1.096, 3.451, 14.679], [6.558, 10.123, 24.096], [9.222, 8.374, 22.993], [9.424, 4.533, 14.48], [7.213, 3.191, 19.136], [4.977, 3.973, 16.997], [5.082, 6.624, 22.712], [3.969, 4.874, 23.005], [2.556, 10.131, 22.519], [3.542, 9.152, 15.759], [1.177, 2.552, 17.117], [3.059, 3.408, 17.209], [2.661, 4.551, 18.895], [8.293, 3.061, 13.656], [6.62, 9.734, 17.584], [2.887, 7.492, 18.806], [0.681, 6.862, 20.005], [8.218, 7.538, 15.21], [2.251, 4.964, 16.555], [10.398, 1.016, 16.053], [3.971, 8.493, 20.946], [1.334, 0.712, 14.642], [5.674, 6.762, 14.867], [9.859, 1.115, 18.365], [6.818, 3.642, 15.097], [5.232, 4.872, 15.077], [9.347, 9.608, 12.158], [6.62, 9.471, 15.4], [8.469, 9.471, 17.938], [3.027, 0.44, 15.071], [0.088, 6.171, 16.343], [1.87, 0.094, 17.056], [8.269, 10.144, 14.334], [2.85, 8.993, 17.506]]}, "structure_after_r2SCAN": {"cell_angstrom": [10.5, 10.5, 30.0], "elements": "O O O O O O Si O Si Si Si O O O O O Si Si Si O O O O O O Si Si Si O O O Si O O O O Si O O O O Si O O O O Si Si O O Si Si O O Si O O O O O Si Si Si Si O O O Si O O O Si O O Hf O O Hf O Hf O O O Hf O Hf O O O O Hf O Hf Hf Hf Hf O O O O O O Hf O O O Hf O Hf O O O O Hf O O Hf Hf O O O Hf O O Hf O Hf O O O Hf Hf O O O Hf Hf O O O O Hf O O O Nb O Sc Nb O O O O Sc O O O O O Sc O O O Nb O O Sc Nb", "tags": "101110011011010001010010011000100001011110010000100011110011111001010101211122122221221112212111211211222111121122221212211221122111221221112221111111111111111111111111", "positions_angstrom": [[7.708, 2.485, 10.206], [5.072, 6.774, 6.771], [5.115, 6.799, 10.383], [7.715, 4.352, 11.86], [1.078, 8.15, 12.254], [7.881, 7.636, 6.434], [1.552, 8.604, 6.776], [6.939, 8.539, 11.329], [4.594, 5.333, 9.896], [4.148, 9.952, 6.609], [7.845, 9.871, 11.589], [3.722, 4.677, 11.073], [2.979, 3.093, 6.678], [2.942, 2.528, 12.267], [3.766, 5.393, 8.501], [9.77, 1.144, 8.865], [4.413, 2.364, 6.91], [7.041, 7.899, 15.743], [8.202, 1.289, 9.269], [5.931, 4.388, 9.721], [1.189, 4.68, 8.26], [5.832, 3.13, 6.602], [1.477, 0.276, 12.179], [2.469, 7.542, 7.641], [9.342, 5.638, 5.712], [0.708, 6.622, 11.858], [2.974, 0.915, 12.082], [9.357, 4.074, 6.159], [6.7, 7.83, 8.625], [0.802, 9.751, 7.64], [1.076, 6.5, 10.266], [0.252, 5.694, 9.121], [4.373, 0.968, 6.061], [9.897, 6.681, 8.12], [2.63, 5.498, 6.178], [7.725, 6.341, 10.295], [3.447, 0.871, 9.063], [5.535, 2.885, 11.816], [0.536, 9.694, 10.095], [3.977, 2.117, 15.889], [9.595, 6.378, 12.065], [7.42, 2.819, 6.881], [1.883, 1.278, 8.879], [4.423, 4.37, 13.657], [0.444, 3.66, 6.071], [4.423, 2.023, 8.498], [1.805, 4.212, 6.803], [0.62, 0.262, 8.879], [7.367, 0.266, 12.809], [3.784, 10.035, 8.201], [9.432, 7.019, 6.58], [6.34, 7.835, 7.048], [3.859, 0.352, 13.327], [9.715, 4.772, 9.987], [6.591, 7.448, 10.183], [1.365, 5.494, 12.806], [8.34, 2.939, 5.473], [7.462, 1.465, 7.815], [10.21, 3.309, 12.557], [3.663, 0.569, 10.642], [0.575, 4.24, 13.532], [8.737, 5.423, 11.091], [4.121, 3.646, 12.276], [3.541, 6.37, 7.226], [8.438, 3.956, 7.557], [7.858, 10.454, 10.08], [2.795, 9.296, 5.903], [6.664, 3.5, 10.858], [5.598, 9.187, 6.484], [10.079, 9.887, 15.748], [0.24, 7.899, 6.037], [0.523, 9.57, 11.693], [8.3, 3.398, 22.629], [5.021, 4.676, 20.911], [9.304, 6.802, 20.251], [3.658, 2.276, 18.768], [8.299, 10.399, 22.63], [4.461, 1.644, 23.126], [9.331, 3.344, 17.132], [1.796, 6.893, 24.221], [8.344, 1.646, 24.586], [10.828, 6.895, 22.827], [10.827, 3.395, 22.829], [7.301, 3.147, 17.103], [3.091, 5.144, 24.597], [1.796, 3.393, 24.222], [1.544, 8.328, 17.433], [7.387, 6.195, 20.123], [3.181, 10.201, 19.494], [8.343, 5.145, 24.584], [7.051, 3.392, 24.216], [9.453, 7.141, 18.39], [9.713, 5.144, 23.114], [3.449, 3.436, 20.468], [1.756, 1.16, 18.99], [9.328, 10.443, 20.056], [0.65, 1.643, 24.642], [10.941, 4.788, 18.519], [9.401, 8.654, 20.992], [5.904, 1.642, 24.647], [7.126, 10.414, 19.747], [6.842, 8.006, 17.37], [1.797, 10.392, 24.222], [0.649, 5.144, 24.643], [3.05, 6.897, 22.64], [9.115, 1.626, 14.828], [10.01, 8.082, 16.763], [7.088, 1.237, 17.111], [5.146, 10.403, 20.307], [10.826, 10.393, 22.83], [9.494, 1.75, 20.905], [4.562, 1.697, 21.016], [5.574, 10.393, 22.834], [7.05, 6.892, 24.215], [3.091, 1.647, 24.598], [5.903, 8.642, 24.647], [1.789, 6.29, 18.292], [9.714, 1.644, 23.114], [1.458, 2.774, 20.163], [3.048, 3.398, 22.639], [8.301, 6.897, 22.629], [9.949, 3.27, 19.425], [0.902, 10.028, 20.061], [3.091, 8.646, 24.596], [4.463, 8.643, 23.124], [9.477, 4.817, 20.882], [7.091, 4.475, 20.807], [5.903, 5.143, 24.647], [8.343, 8.645, 24.584], [5.169, 9.886, 18.274], [2.359, 8.557, 20.569], [0.447, 4.408, 16.321], [0.649, 8.642, 24.644], [5.574, 3.393, 22.834], [1.473, 3.623, 14.711], [7.05, 10.392, 24.216], [9.714, 8.643, 23.114], [9.792, 4.686, 14.564], [7.662, 3.46, 19.195], [5.365, 4.079, 17.036], [5.575, 6.892, 22.832], [4.461, 5.143, 23.126], [3.048, 10.399, 22.64], [3.9, 9.318, 15.868], [1.589, 2.725, 17.192], [3.441, 3.526, 17.279], [3.101, 4.743, 18.972], [8.586, 3.239, 13.759], [7.05, 9.899, 17.733], [3.341, 7.694, 18.92], [1.13, 7.045, 20.108], [8.6, 7.648, 15.368], [2.667, 5.109, 16.63], [10.631, 1.218, 16.184], [4.425, 8.726, 21.06], [1.585, 0.877, 14.783], [6.036, 6.87, 15.068], [10.274, 1.323, 18.501], [7.181, 3.839, 15.175], [5.535, 4.977, 15.124], [9.436, 9.62, 12.165], [6.965, 9.579, 15.563], [8.897, 9.65, 18.131], [3.291, 0.568, 15.146], [0.524, 6.376, 16.43], [2.266, 0.276, 17.18], [8.533, 10.272, 14.419], [3.274, 9.191, 17.632]]}, "run_times": ["melt and quench of 2 cells with the learned potential PET-MAD, 64 runs (168 atoms): 2,104 to 5,550 s each on 4 vCPUs (AMD EPYC, Intel Xeon).", "r²SCAN relaxation, 128 runs (168 atoms): 101 to 1,248 s each on 16 vCPUs (AMD EPYC, Intel Xeon).", "HSE06 single point, 4 runs (168 atoms): 422 to 907 s each on 16 vCPUs (AMD EPYC, Intel Xeon)."]}